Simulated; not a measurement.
{"formula": "Rb2Cu(O2)Cl4", "space_group": "I4/mmm", "property": "band gap", "method": {"name": "HSE06, without phonons or spin–orbit coupling", "program": "dft", "known_error": "In our tests on nine magnetic oxides of copper, HSE06's gap was always wider than the measured one, by 1.4 eV on average."}, "notes": ["Whether the gap is direct is judged in the zone of the magnetic cell, which is twice as large as the crystal's primitive cell and folds its bands.", "Excitations within a partly filled d shell can absorb light far below this gap.", "The remaining notes are on the crystal's structure and ground state.", "r²SCAN+rVV10 can choose the wrong magnetic order, or give one to a crystal that really has none."], "structure": {"cell": {"a": 7.584, "c": 8.014}, "sites": [["Rb", "4d", 0, 0.5, 0.25], ["Cu", "2a", 0, 0, 0], ["O", "4e", 0, 0, 0.4248], ["Cl", "8h", 0.2112, 0.2112, 0]], "relaxed_in": "r²SCAN+rVV10", "starting_structure": "a calculated one, made by putting other elements into a structure from the Materials Project or the Crystallography Open Database and relaxing it with the learned potential PET-OMat"}, "values": {"band_gap_eV": 2.91, "gap_type": "indirect", "least_direct_gap_eV": 3.11, "sizes_of_the_largest_moments_within_atomic_spheres_μB": {"Cu": 0.63, "O": 0.56}}, "ground_state": {"method": "r²SCAN+rVV10", "program": "dft", "energy_above_hull_meV_per_atom": 24, "band_gap_eV": 1.22, "magnetic_order": "antiferromagnetic"}, "run_times": {"this_property": ["HSE06 single point with band energies (18 atoms, 3×3×3 k-mesh, bands at 5 k-points, spin-polarised): 73 s on 16 vCPUs (Intel Xeon).", "PBEsol+U single point (18 atoms, 8 k-points, spin-polarised): 10 s on 4 vCPUs (Intel Xeon).", "PBEsol+U single point (18 atoms, 8 k-points, spin-polarised): 10 s on 16 vCPUs (Intel Xeon).", "PBEsol+U search for the lowest filling of the orbitals (18 atoms, 8 k-points, spin-polarised, light settings): 13 s on 4 vCPUs (Intel Xeon).", "HSE06 single point with band energies (18 atoms, 3×3×3 k-mesh, bands at 5 k-points, spin-polarised): 4.2 min on 32 vCPUs (Intel Xeon).", "Together these used 2.7 vCPU-hours."]}}